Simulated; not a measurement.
{"formula": "VW2Cr", "space_group": "Fm-3m", "property": "optical response and colour of a metal", "method": {"name": "r²SCAN", "program": "dft", "known_error": "In our tests on 21 metals, its reflectance near 633 nm missed the measured one by 4 percentage points in the median, but by 19 to 28 in copper, TiN and AuAl₂, and in an earlier test by 38 in VN."}, "notes": ["The spectrum is that of independent particles, without local fields or spin–orbit coupling. The free electrons' damping isn't calculated, but taken as 0.1 eV. The transitions between bands are smeared by 0.1 eV, and their lifetimes, which would smooth peaks and dips, are left out.", "A reflectance is a flat surface's at normal incidence, and the colour is that of its mirror reflection in daylight. They and ε are means over polarisations. The film is free-standing and has that mean ε, and the sunlight is AM1.5G. The sphere is far smaller than the wavelength, and a value for a range is a mean over photon energy.", "The lowest plasmon is taken as the first energy at which ε₁ rises through zero with an ε₂ under 2, or under 5 if that zero is sharp. The strongest peak of energy loss can lie far higher. Over 8 eV ε₁ often grazes zero, so the plasmon can be many eV wide, and another zero could have counted. Its energy hasn't been tested against measurement.", "The remaining notes are on the crystal's structure and ground state.", "r²SCAN puts the magnetic metals Cr, Fe and Co too low in energy beside many of their compounds, so one that has been made can seem unstable, most of all where that element is among its competing phases."], "structure": {"cell": {"a": 6.074}, "sites": [["V", "4a", 0, 0, 0], ["W", "8c", 0.25, 0.25, 0.25], ["Cr", "4b", 0.5, 0.5, 0.5]], "relaxed_in": "r²SCAN", "starting_structure": "a calculated one from the Alexandria database"}, "values": {"unscreened_plasma_energy_of_free_electrons_eV": 6.57, "lowest_plasmon_eV": 12.3, "interband_onset_eV": null, "reflectance_percent": {"450 nm": 59, "550 nm": 57, "633 nm": 56, "650 nm": 56}, "permittivity_at_633_nm": {"ε1": 4.4, "ε2": 27}, "interband_ε2": {"0.5 eV": 59, "0.75 eV": 39, "1 eV": 42, "1.25 eV": 40, "1.5 eV": 29, "2 eV": 27, "3 eV": 23, "5 eV": 24}, "colour_CIELAB": {"L*": 80, "a*": 0, "b*": -1, "C*": 1}, "sunlight_absorbed_by_an_opaque_piece_percent": 36, "daylight_through_a_10_nm_film_percent": 15, "absorption_of_a_small_sphere_in_water_um2_per_um3": {"400 to 700 nm": 9.7, "700 to 1350 nm": 4.2}, "mean_interband_ε2_from_800_to_2500_nm": 41}, "ground_state": {"method": "r²SCAN", "program": "dft", "energy_above_hull_meV_per_atom": 92, "magnetic_order": "none"}, "notes_on_the_results": {"notes": ["The mean ε₁ first rises through zero at 1.76 eV, but with an ε₂ of 26 that is too damped to count as a plasmon. The lowest zero that is sharp, or has little loss, is the plasmon at 12.30 eV.", "Up to 8 eV, the mean ε₂ of the transitions between bands has a local peak of 26 at 4.9 eV. It is already over 1 at 0.3 eV, the lowest energy that is looked at, so no onset is given. A clear window, in which it stays under 1 just above the plasmon, is looked for only where the plasmon lies under 5 eV.", "Between 0.5 and 5 eV, a small sphere of it in water absorbs with its most prominent peak at 4.32 eV, where its cross-section for each volume is 27 μm² per μm³ and ε is −0.66 + 17i. The sphere's plasmon needs ε₁ near −3.5 and a small ε₂."]}, "run_times": {"this_property": ["r²SCAN single point with independent-particle optics (4 atoms, 1,024 k-points, 67 bands, k·p interpolation between the k-points): 31 s on 4 vCPUs (Intel Xeon)."]}}